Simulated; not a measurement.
{"formula": "LuCuW2O8", "space_group": "P2/c", "property": "orbital make-up of the electronic states", "method": {"name": "r²SCAN, with Löwdin's projections of the states", "program": "our DFT code", "known_error": "In our tests on 61 crystals, our DFT code and VASP agreed within 0.05 eV on a centre and 1 point on a share nine times in ten, but another choice of orbitals often changes a share by 10 to 60% of itself, and typically moves a centre by 0.1 eV, or by 0.3 for an early metal's d and 0.7 for a metal's p."}, "notes": ["Our DFT code projects the states on free atoms' orbitals, made orthogonal by Löwdin's method, and our own script averages over energy, so counts and shares are approximate.", "A shell's centre is the mean energy of the middle 80% of its filled states, over all its element's atoms, and its marks are the means around their 10% and 90% points. Its count includes its share of the bonds, so a formally empty shell has one too.", "What a shell has below the lowest energy that is counted, as in the 2s bands of N, O and F, is left out, so its count can be short.", "Energies are from the valence-band top, and states are counted down to −12 eV. A shell may have gaps between its marks, so its centre is a mean and needn't be a level. Weight in a distant band can pull a mark far out, and the centre too.", "The shares of the highest filled and the lowest empty state are means over any states that are degenerate with them. Those within 0.3 eV can differ, since a flatter band nearby can outweigh that state.", "The rest of the states lies in shells that aren't named, such as most elements' outer s, or in no orbital, as between the atoms. Most metals' empty p shells aren't projected on, so their neighbours' counts and shares take in part of that weight.", "The d shell of Lu is wide enough to take in part of the neighbours' states, so its weight in the filled states can be too high.", "r²SCAN puts Lu's filled 4f levels too high, so their centre is too shallow.", "These states are calculated without spin–orbit coupling, which would split Lu 4f and W 5d.", "The remaining notes are on the crystal's structure and ground state.", "r²SCAN binds monovalent Cu in oxides too weakly against divalent Cu and the metal, by about 0.1 eV for each Cu atom in our test against measurement. So it makes Cu₂O unstable against CuO and Cu, though the real one is stable.", "r²SCAN puts Cu's and Ag's filled d levels too high, so such a compound's gap is typically 0.8 to 1.5 eV too narrow, and can close."], "values": {"filled_shells": {"Lu 5d": {"electrons_per_atom": 1.1, "centre_eV": -5.9, "lower_mark_eV": -7.8, "upper_mark_eV": -3.7}, "Lu 4f": {"electrons_per_atom": 14.0, "centre_eV": -4.4, "lower_mark_eV": -4.8, "upper_mark_eV": -3.9}, "Cu 3d": {"electrons_per_atom": 9.7, "centre_eV": -0.81, "lower_mark_eV": -2.6, "upper_mark_eV": -0.3}, "W 5d": {"electrons_per_atom": 3.1, "centre_eV": -6.68, "lower_mark_eV": -8.0, "upper_mark_eV": -3.4}, "O 2p": {"electrons_per_atom": 4.9, "centre_eV": -5.2, "lower_mark_eV": -7.6, "upper_mark_eV": -3.3}}, "shares_within_0.3_eV_of_the_valence_band_top_percent": {"Cu 3d": 76, "O 2p": 14, "W 5d": 6, "the rest": 3}, "shares_within_0.3_eV_of_the_conduction_band_bottom_percent": {"W 5d": 68, "O 2p": 21, "Lu 5d": 3, "Cu 3d": 2, "the rest": 6}, "shares_of_the_highest_filled_state_percent": {"Cu 3d": 72, "O 2p": 21, "W 5d": 5, "the rest": 2}, "shares_of_the_lowest_empty_state_percent": {"W 5d": 68, "O 2p": 17, "Lu 5d": 4, "Cu 3d": 2, "the rest": 8}}, "structure": {"cell": {"a": 4.976, "b": 5.868, "c": 10.822, "beta": 114.97}, "sites": [["Lu", "2e", 0, 0.1796, 0.25], ["Cu", "2f", 0.5, 0.7891, 0.25], ["W", "4g", 0.2358, 0.3228, 0.986], ["O", "4g", 0.1569, 0.4081, 0.6125], ["O", "4g", 0.2179, 0.135, 0.1132], ["O", "4g", 0.2714, 0.1303, 0.8645], ["O", "4g", 0.3413, 0.3891, 0.4031]], "relaxed_in": "r²SCAN", "starting_structure": "a measured one from the Crystallography Open Database"}, "ground_state": {"method": "r²SCAN", "program": "our DFT code", "energy_above_hull_meV_per_atom": 5, "magnetic_order": "none"}, "run_times": {"this_property": ["Our DFT code, r²SCAN single point with density of states (24 atoms, 75 k-points, 660-point k-mesh for the density of states): 87 s on 16 vCPUs (AMD EPYC)."]}}